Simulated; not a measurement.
{"material": "amorphous HfAl₂O₅", "defect": "interstitial Li", "method": "These results are calculated by density functional theory, in the hybrid HSE06 unless a key names another functional. The film is modelled by 6 periodic cells, with no surface, which were chosen from 8 for a low energy and a wide gap. First the learned potential PET-MAD-S 1.6 quenched them from the melt at about 70 K/ps, with springs to keep hot anions from pairing. r²SCAN then aged each by keeping whichever of over 100 local disturbances lowered it, and r²SCAN+rVV10 relaxed it to zero stress. Plain r²SCAN then relaxed its atoms once more. Each site is a random hollow of a cell. The film only relaxes about the defect, and isn't melted or annealed with it, so an impurity that was there during growth may be bonded otherwise. The search can move the defect by a bond or more, and to another place at each charge. Our plane-wave PAW DFT code relaxed each charge at fixed volume and spin, first in r²SCAN (500 eV) from distorted starts and from the neighbouring charges' structures, and then in HSE06 (450 eV) from the best of those, at the k-point (¼, ¼, ¼), with Γ too for the band edges. Spin–orbit coupling and zero-point motion are left out. Charged cells have Kumagai and Oba's correction, and vertical levels that of Gake et al., both in our own code, with the film's dielectric constants from perturbation theory in r²SCAN, at Γ in one to three of its cells.", "known_error": "In our tests, mostly on vacancies, H and main-group guests in oxides and nitrides, a site's thermodynamic level in HSE06 moved by 0.05 eV in VASP at the same structures (root mean square), by 0.2 in a cell four times as large, and by 0.2 with 60% more starts, which moved a mean of six sites by 0.1. Most hardly moved, and a few by 1 eV or more. Those starts moved HSE06's vertical levels by 0.4 eV, and formation energies in both HSE06 and r²SCAN by 0.2, apart from two sites in Si₃N₄. Where we compared them, HSE06's gaps of such cells lay from about 1.5 eV under measured ones (SiO₂ and AlN) to about 1 over (Nb₂O₅), so whether a level near an edge is in a real film's gap isn't settled.", "check_against_measurements": "In HSE06, eleven vertical levels in amorphous oxides were 0.9 eV from measured absorption, photoemission and detrapping energies (root mean square), which misses our bar of 0.6, though an absorption also has the attraction that these leave out. The error in a change was 1.2 eV, against 2.1 for predicting none. HSE06's thermodynamic levels in two silicate glasses failed against redox potentials in melts: under 80% of pairs were in order, and changes were worse than predicting none. A melt compensates each charge and these cells don't, and the errors follow the defect's charge, by about 1 eV for each unit.", "definitions": "A level is the Fermi level at which two relaxed charges are equal in energy, whatever barrier lies between them. A vertical level keeps the atoms of its first charge, and has no attraction between electron and hole. Each method's edges are its own highest filled and lowest empty levels of the same cell with nothing added. They can be tail states, and they and the film's own traps can lie on the miscoordinated atoms that a fast quench leaves. U is the level at which a charge gains an electron less that at which it loses one. It is given only at sites where every carrier is on or beside the defect, and the spin on the Li changes in both steps with no bond between anions made or broken, so its mean needn't be the difference of the mean levels. A carrier counts as spread if under about half of it lies in a sphere of 15 atoms' volume. So small a cell can't hold a shallow, hydrogen-like state. A state with no unpaired electron is spin-restricted. Each method has its own state of each charge, which is the lowest that it found, except that one with a spread carrier has to be 0.7 eV lower to count, and one with a carrier trapped elsewhere 0.5 eV. Charges that weren't tried can be lower, as the film itself can trap further carriers. A bond is any contact within 0.45 Å of the covalent radii's sum that no third atom bridges at over 80°. Formation energies have the Fermi level at the method's own valence edge, and exchange atoms with bcc Li. They leave out what the glass itself gained, where undoing the defect shows a gain. If the Li held all the change, its formal valence would be the charge. An atom's spin or share is that in its Voronoi cell.", "charges_tried": ["+1", "0"], "site": "1 of 6", "place_angstrom": [1.44, 1.55, 9.51], "the_host_cells_atoms_by_number_of_bonds_in_r2scan": {"Al": {"4": 7, "5": 19, "6": 2}, "Hf": {"5": 1, "6": 4, "7": 8, "8": 1}, "O": {"2": 2, "3": 48, "4": 20}}, "structure_before_relaxing_made_from_the_r2scan_host": {"lattice_angstrom": [[10.701, 0.429, -0.087], [0.432, 10.55, 0.058], [-0.091, 0.06, 11.03]], "positions_angstrom": {"Al1": [8.18, 1.33, 3.96], "Al2": [1.84, 8.14, 5.42], "Al3": [6.03, 7.65, 1.26], "Al4": [7.5, 6.1, 3.25], "Al5": [4.05, 1.26, 1.24], "Al6": [1.04, 1.0, 4.58], "Al7": [5.02, 3.07, 10.17], "Al8": [5.67, 1.06, 7.17], "Al9": [3.54, 5.79, 11.49], "Al10": [9.41, 4.62, 0.32], "Al11": [4.93, 4.91, 3.36], "Al12": [7.87, 7.43, 9.69], "Al13": [9.04, 1.75, 6.68], "Al14": [6.92, 3.25, 7.72], "Al15": [5.75, 8.58, 8.24], "Al16": [3.57, 0.97, 8.9], "Al17": [7.53, 7.32, 6.59], "Al18": [1.52, 2.68, 6.97], "Al19": [4.56, 9.72, 5.93], "Al20": [3.55, 9.8, 3.42], "Al21": [8.38, 9.15, 2.15], "Al22": [6.75, 5.09, 10.49], "Al23": [5.56, 7.41, 4.66], "Al24": [1.27, 4.99, 5.55], "Al25": [7.17, 3.0, 2.05], "Al26": [10.53, 2.21, 2.16], "Al27": [9.54, 9.46, 4.95], "Al28": [5.02, 1.67, 4.08], "Hf29": [1.59, 10.29, 7.63], "Hf30": [3.28, 8.94, -0.15], "Hf31": [6.68, 10.73, 10.71], "Hf32": [8.6, 4.65, 5.59], "Hf33": [10.26, 10.85, 10.45], "Hf34": [10.01, 4.77, 8.39], "Hf35": [0.98, 8.99, 2.26], "Hf36": [10.34, 6.63, 2.71], "Hf37": [1.98, 3.88, 2.41], "Hf38": [4.54, 4.37, 6.23], "Hf39": [2.85, 7.07, 8.22], "Hf40": [10.35, 7.93, 7.48], "Hf41": [1.39, 2.87, 10.62], "Hf42": [0.49, 6.99, 10.68], "O43": [7.77, 4.12, 0.75], "O44": [2.21, -0.12, 9.38], "O45": [5.91, 6.91, 2.87], "O46": [2.28, 8.47, 3.8], "O47": [3.92, 5.57, 7.66], "O48": [8.78, 2.19, 2.43], "O49": [4.36, 7.45, 0.81], "O50": [1.09, 3.23, 8.57], "O51": [11.25, 6.41, 8.71], "O52": [6.91, 9.18, 9.52], "O53": [6.84, 9.27, 1.28], "O54": [7.34, 1.5, 7.35], "O55": [7.25, 6.62, 4.98], "O56": [9.96, 6.26, 0.68], "O57": [0.4, 1.39, 6.24], "O58": [4.9, 4.82, 10.82], "O59": [1.22, 8.4, 8.51], "O60": [2.63, 2.28, 1.32], "O61": [0.47, 9.01, 6.15], "O62": [5.11, 2.75, 7.21], "O63": [5.61, 2.14, 0.77], "O64": [2.95, 10.68, 4.95], "O65": [8.56, 2.8, 5.08], "O66": [6.7, 4.52, 6.45], "O67": [4.15, 0.7, 2.89], "O68": [4.6, 5.9, 4.83], "O69": [1.1, 2.42, 3.57], "O70": [1.18, 7.02, 1.69], "O71": [2.02, 4.62, 0.33], "O72": [8.42, 10.05, 3.61], "O73": [3.07, 8.68, 6.64], "O74": [6.48, 3.74, 9.33], "O75": [4.26, 8.16, 9.1], "O76": [5.04, 10.22, 7.71], "O77": [9.79, 9.53, 1.17], "O78": [8.03, 0.95, 10.65], "O79": [5.19, 0.65, 5.5], "O80": [3.66, 5.06, 2.17], "O81": [6.91, 6.78, 0.01], "O82": [4.58, 10.53, 11.15], "O83": [8.78, 3.42, 7.53], "O84": [1.17, 5.21, 3.82], "O85": [10.11, 3.74, 10.13], "O86": [3.32, 2.5, 9.88], "O87": [9.06, 6.25, 7.04], "O88": [5.36, 1.34, 9.22], "O89": [10.69, 4.52, 6.23], "O90": [0.11, 0.19, 3.27], "O91": [10.96, 1.52, 0.46], "O92": [6.58, 1.87, 3.36], "O93": [1.4, 6.61, 6.29], "O94": [8.47, 5.59, 9.7], "O95": [8.94, 0.54, 5.42], "O96": [8.76, 8.59, 6.32], "O97": [2.52, 6.86, 10.29], "O98": [2.85, 9.69, 1.76], "O99": [2.57, 1.3, 7.43], "O100": [10.47, 8.35, 3.78], "O101": [6.9, 7.16, 8.23], "O102": [4.43, 3.36, 4.22], "O103": [6.62, 4.52, 2.99], "O104": [9.51, 8.24, 9.44], "O105": [2.5, 3.84, 6.05], "O106": [8.4, 7.4, 2.43], "O107": [5.84, 8.25, 6.37], "O108": [10.1, 0.73, 8.36], "O109": [1.08, 8.97, 11.05], "O110": [10.76, 3.94, 1.51], "O111": [9.09, 5.32, 3.73], "O112": [4.79, 8.92, 4.29], "Li113": [1.44, 1.55, 9.51]}}, "gap_in_hse06_ev": 5.98, "gap_in_r2scan_ev": 4.72, "levels": [{"charges": "+1/0", "above_valence_edge_in_hse06_ev": 4.98, "below_conduction_edge_in_hse06_ev": 1.0, "above_valence_edge_in_r2scan_ev": 4.05, "notes_on_hse06": ["Here a carrier lies mainly on the film's atoms beyond the defect's first neighbours at charge 0, in a trap that the film has anyway or that the defect made."]}], "states_in_hse06": [{"charge": "+1", "unpaired_electrons": 0, "lowest_of_the_charges_tried_at_fermi_levels": "below 4.98 eV", "formation_energy_in_r2scan_ev": -4.54, "correction_included_in_hse06_ev": 0.21, "bonds_of_the_added_Li": "O at 1.85, O at 1.96, O at 2.04, O at 2.13 Å", "unpaired_electrons_tried_in_either_method": [0], "starts": {"HSE06": 1, "r²SCAN": 8}, "largest_force_ev_per_angstrom": 0.041, "relaxed_positions_of_atoms_that_moved_over_0.15_angstrom": {"Li113": [-2.54, 2.33, 10.17]}}, {"charge": "0", "unpaired_electrons": 1, "carriers": "some trapped elsewhere in the film", "lowest_of_the_charges_tried_at_fermi_levels": "above 4.98 eV", "formation_energy_in_r2scan_ev": -0.48, "bonds_of_the_added_Li": "O at 1.85, O at 1.97, O at 1.99, O at 2.15 Å", "atoms_with_most_spin": [{"atom": "Hf37", "spin": 0.43, "from_the_added_atom_angstrom": 5.7, "bonds": "O at 2.08, O at 2.09, O at 2.12, O at 2.17, O at 2.17, O at 2.29 Å"}, {"atom": "Hf36", "spin": 0.25, "from_the_added_atom_angstrom": 5.8, "bonds": "O at 2.05, O at 2.09, O at 2.09, O at 2.12, O at 2.13, O at 2.14 Å"}], "other_minima": [{"uncorrected_energy_over_this_in_hse06_ev": 0.12, "unpaired_electrons": 1}], "unpaired_electrons_tried_in_either_method": [1], "starts": {"HSE06": 2, "r²SCAN": 16}, "largest_force_ev_per_angstrom": 0.013, "relaxed_positions_of_atoms_that_moved_over_0.15_angstrom": {"Al2": [1.68, 8.12, 5.34], "Hf33": [10.26, 10.68, 10.4], "Hf37": [1.85, 4.0, 2.43], "O84": [1.27, 5.29, 3.98], "O85": [9.94, 3.62, 10.06], "O91": [10.9, 1.38, 0.42], "O100": [10.6, 8.35, 3.92], "O110": [10.76, 3.76, 1.32], "Li113": [-2.54, 2.3, 10.17]}}]}